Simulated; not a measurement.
{"stack_from_the_bottom_up": "W(110) | Rh(111)", "subject": "The electrical resistance and the adhesion of a clean, sharp join of two conductors, as at the floor of a via in a chip's wiring.", "series": ["Sharp joins with W(110) (what changes is the other conductor, and with it the match of the lattices)", "Sharp joins with Rh(111) (what changes is the other conductor, and with it the match of the lattices)"], "method": {"structure": "Plane-wave PAW r²SCAN in our DFT code, at 0 K, with a smooth cutoff centred on 450 eV and no spin–orbit coupling. The slab has 55 atoms and 37 Å², with vacuum beyond it and a dipole correction. Its crystals share one plane lattice, at which each bulk was relaxed along the normal. Each lead's outer planes keep that bulk's spacing, and the upper ones move as one block. The rest was relaxed with 24 k-points in the plane and 0.2 eV of Gaussian smearing, without spin.", "search": "The learned potentials PET-MAD-XS and PET-MAD proposed forms, in 810 relaxations and short anneals. Those varied each crystal's translation and twin, and the number of each lead's atoms at its face (by whole formula units), which come from or go to its bulk. The first, independent searches ended 0.00 and 0.02 J/m² over PET-MAD's lowest, and others went on from their forms, so a lower one may well exist. r²SCAN relaxed 6 forms, and the lowest that kept both leads' crystals whole is given. The faces, their terminations and orientation, and the repeat were chosen, and not searched. The interfaces were kept sharp, so mixing and reaction weren't tried.", "resistance": "Landauer transmission at zero bias between two semi-infinite perfect crystals, from plane-wave PAW DFT in our DFT code, in r²SCAN, PBEsol, LAK (the meta-GGA of Lebeda, Aschebrock and Kümmel) and PBEsol+SOC (with spin–orbit coupling), all on one structure. The junction's potential comes from a slab of 110 atoms, with about 15 Å or more of each crystal, k-points that span 38 Å or more, a Gaussian smearing of 0.1 eV and no search for lower electronic states. Each crystal's potential comes from a bulk run of its own. The plane waves fade out smoothly around 450 eV in r²SCAN, 360 eV in PBEsol, 570 eV in LAK and 360 eV in PBEsol+SOC. The conductance per area, G, is averaged over the electrons' energies at 300 K, with the atoms at rest, and is summed over 128 inequivalent k-points in r²SCAN, on a fixed mesh of 18×14. With G₁ and G₂ the perfect crystals' ballistic conductances, the specific resistance is 1/G − (1/G₁ + 1/G₂)/2, a formula that takes the arriving electrons' directions to be randomised. 1 fΩ m² is 10⁻¹⁵ Ω m².", "adhesion": "The work of adhesion parts two materials. A bare lead is left with a perfect, pure face, for which any atoms come from or go to its bulk. Each half keeps the stack's plane lattice, and was shaken and relaxed by r²SCAN, with no search for reconstructions. The energies are single points with 46 k-points and 0.15 eV of smearing, extrapolated to none, each with a search for lower electronic states, which tries other magnetic orders in r²SCAN only. PBEsol and RPBE use r²SCAN's structures, scaled evenly to their own mean volume of the two leads."}, "checks_and_errors": {"resistance": "This method missed its lab check. On sharp joins of 27 pairs of elemental metals, the main method differed from the resistances measured in cold, mostly sputtered multilayers by a factor of 1.8 on average, with 16 too high, and several off by over threefold. A magnet counted by a quarter of the sum of its two spins' resistances. Without the 4 pairs that mix most in those samples the mean factor was 1.6. Where two pairs' measurements differ by over 75%, it ordered them rightly 83% of the time. Through a layer of h-BN it was many orders of magnitude under the one measurement, whose transferred sheet may not have been in clean contact. We found no usable measurement for a conducting liner, a residue or a compound's join. As a second code, SIESTA with TBtrans repeated 88 of our smaller junctions in PBEsol, on the same structures and by the same formula. Of those, 53 had a liner or residue, and 81 were drawn at random. It gave no result on 2 more. It hadn't finished 2 more. Our DFT code's whole resistance differed from SIESTA's by a median 1.9%, and by at most 17%.", "adhesion": "Works of adhesion missed our lab check, on 12 similar pairs, nearly all with Cu. Clean cells at 0 K differed from the measurements, most of which were made hot, by 99% of their size on average (10 too high).", "our_tests_of_these_stacks": "In 12 stacks, longer leads with refined k-points moved the resistance by under 4%, but by 9% through graphene. In eight, denser k-points moved the work by under 1%. Relaxing 4 Å more of each lead moved the work by up to 3%, and the resistance by up to 4% in six joins and by 5, 9 and 21% through three crystalline films. In 12 joins drawn at random, a search of twice the effort from another seed found a form over 0.01 J/m² lower once, by 0.02 J/m². Another orientation can change both values far more.", "limits": "A real join is often rough, mixed or contaminated. A small repeat has no widely spaced misfit dislocations, and fixes the crystals' orientation and strain."}, "layers_in_r²SCAN": {"lower W": {"crystal": "bcc", "surface_cells": 5, "principal_strains_in_the_plane_percent": [1.9, 0.9], "strain_along_the_normal_percent": -1.1}, "upper Rh": {"crystal": "fcc", "surface_cells": 6, "principal_strains_in_the_plane_percent": [-0.9, -1.9], "strain_along_the_normal_percent": 0.8, "least_angle_between_its_closest_rows_and_those_of_the_crystal_below_deg": 19}, "atoms_added_to_the_lower_and_the_upper_lead's_perfect_face": [0, 0]}, "resistance": {"by_method": {"r²SCAN": {"specific_resistance_fOhm_m2": 1.52, "conductance_per_fOhm_m2": 0.4194, "perfect_crystal's_ballistic_conductance_per_fOhm_m2": {"lower W": 0.782, "upper Rh": 2.25}, "percent_of_channels_reflected": {"lower W": 46.4, "upper Rh": 81.4}, "percent_that_must_reflect_for_want_of_a_channel_at_the_same_wavevector_of_this_cell": {"lower W": 0.0, "upper Rh": 65.0}, "change_in_the_resistance_on_every_other_k_point_percent": -3.3}, "PBEsol": {"specific_resistance_fOhm_m2": 1.37, "conductance_per_fOhm_m2": 0.4604, "perfect_crystal's_ballistic_conductance_per_fOhm_m2": {"lower W": 0.87, "upper Rh": 2.24}, "percent_of_channels_reflected": {"lower W": 47.1, "upper Rh": 79.4}, "percent_that_must_reflect_for_want_of_a_channel_at_the_same_wavevector_of_this_cell": {"lower W": 0.0, "upper Rh": 61.0}, "change_in_the_resistance_on_every_other_k_point_percent": -1.7}, "LAK": {"specific_resistance_fOhm_m2": 1.68, "conductance_per_fOhm_m2": 0.3783, "perfect_crystal's_ballistic_conductance_per_fOhm_m2": {"lower W": 0.675, "upper Rh": 2.27}, "percent_of_channels_reflected": {"lower W": 44.0, "upper Rh": 83.3}, "percent_that_must_reflect_for_want_of_a_channel_at_the_same_wavevector_of_this_cell": {"lower W": 0.0, "upper Rh": 70.0}, "change_in_the_resistance_on_every_other_k_point_percent": -0.4}, "PBEsol+SOC": {"specific_resistance_fOhm_m2": 1.59, "conductance_per_fOhm_m2": 0.3984, "perfect_crystal's_ballistic_conductance_per_fOhm_m2": {"lower W": 0.728, "upper Rh": 2.18}, "percent_of_channels_reflected": {"lower W": 45.3, "upper Rh": 81.7}, "percent_that_must_reflect_for_want_of_a_channel_at_the_same_wavevector_of_this_cell": {"lower W": 0.0, "upper Rh": 67.0}, "change_in_the_resistance_on_every_other_k_point_percent": -1.8}}, "range_across_methods_as_percent_of_their_mean": 20.0, "what_it_adds_to_a_via_of_10_by_10_nm_in_r²SCAN_ohm": 15.2, "specific_resistance_if_the_join_scattered_every_electron_at_random_from_r²SCAN's_leads_fOhm_m2": 0.862}, "adhesion": {"lower W | upper Rh": {"work_of_adhesion_J_m2": {"r²SCAN": 5.25, "PBEsol": 5.49, "RPBE": 4.47}, "work_functions_of_the_parted_faces_in_r²SCAN_eV": {"lower half": 4.76, "upper half": 5.18}}}, "with_copper_for_comparison": {"Cu(111) | W(110)": {"specific_resistance_fOhm_m2": {"r²SCAN": 3.02, "PBEsol": 2.52, "LAK": 4.1, "PBEsol+SOC": 2.96}, "work_of_adhesion_J_m2": {"r²SCAN": 3.84, "PBEsol": 4.06, "RPBE": 3.1}}, "Cu(111) | Rh(111)": {"specific_resistance_fOhm_m2": {"r²SCAN": 0.422, "PBEsol": 0.427, "LAK": 0.418}, "work_of_adhesion_J_m2": {"r²SCAN": 3.27, "PBEsol": 3.48, "RPBE": 2.46}}}, "bonds_and_charges_in_r²SCAN": {"lower W | upper Rh": {"spacing_of_the_two_first_layers_A": 2.25, "their_ranges_of_heights_A": [0.03, 0.3], "pairs_of_the_two_materials": {"W-Rh": {"shortest_A": 2.44, "within_3.44_A": {"per_nm2": 43.8, "mean_A": 2.8}}}, "atoms_at_the_interface": {"lower W": {"W": {"atoms": 5, "mean_bader_charge_e": 0.3, "mean_hirshfeld_moment_muB": 0.0}}, "upper Rh": {"Rh": {"atoms": 6, "mean_bader_charge_e": -0.25, "mean_hirshfeld_moment_muB": -0.01}}}}, "the leads' deeper relaxed planes": {"lower W": {"W": {"atoms": 10, "mean_bader_charge_e": 0.01, "mean_hirshfeld_moment_muB": 0.0}}, "upper Rh": {"Rh": {"atoms": 12, "mean_bader_charge_e": -0.01, "mean_hirshfeld_moment_muB": -0.06}}}, "net_bader_charge_e_per_nm2": {"lower W": 4.4, "upper Rh": -4.4}}, "notes": ["r²SCAN found moments of up to 0.3 μB in the stack and 0.3 μB in the upper half, counting the slab's far faces. The other methods' single points lost them, so those moments may be an artefact of r²SCAN."], "structure": {"about": "The relaxed slab. Its first 10 atoms and its next 12 are perfect crystal, which the lower and the upper lead continue.", "cell_A": [[5.315, 0.0, 0.0], [-1.3885, 6.8692, 0.0], [0.0, 0.0, 34.0]], "atoms_A": [["W", 0.508, 2.748, 8.715], ["W", 1.015, 5.495, 8.715], ["W", 2.911, 1.374, 8.715], ["W", 3.419, 4.122, 8.715], ["W", 0.0, 0.0, 8.715], ["W", 1.963, 3.435, 6.5], ["W", 2.471, 6.182, 6.5], ["W", 4.367, 2.061, 6.5], ["W", -0.44, 4.808, 6.5], ["W", 1.456, 0.687, 6.5], ["Rh", 2.372, 3.205, 24.289], ["Rh", -0.286, 3.205, 24.289], ["Rh", 3.68, 5.494, 24.289], ["Rh", 1.023, 5.494, 24.289], ["Rh", 1.063, 0.915, 24.289], ["Rh", 3.72, 0.915, 24.289], ["Rh", 3.698, 3.965, 26.5], ["Rh", 1.041, 3.965, 26.5], ["Rh", -0.308, 6.255, 26.5], ["Rh", 2.35, 6.255, 26.5], ["Rh", 2.389, 1.675, 26.5], ["Rh", -0.268, 1.675, 26.5], ["W", 1.527, 0.669, 15.37], ["W", 1.894, 3.452, 15.369], ["W", 2.49, 6.169, 15.342], ["W", 4.365, 2.059, 15.365], ["W", -0.458, 4.821, 15.337], ["W", 2.916, 1.376, 13.147], ["W", 3.409, 4.118, 13.142], ["W", 0.01, 0.003, 13.144], ["W", 0.503, 2.744, 13.147], ["W", 1.016, 5.495, 13.134], ["W", 4.367, 2.06, 10.933], ["W", -0.443, 4.805, 10.932], ["W", 1.456, 0.687, 10.935], ["W", 1.963, 3.434, 10.935], ["W", 2.474, 6.185, 10.932], ["Rh", 3.66, 0.895, 17.551], ["Rh", 0.989, 0.945, 17.739], ["Rh", -0.262, 3.236, 17.543], ["Rh", 2.427, 3.174, 17.734], ["Rh", 1.008, 5.491, 17.44], ["Rh", 3.678, 5.487, 17.617], ["Rh", -0.309, 1.686, 19.908], ["Rh", 2.364, 1.673, 19.902], ["Rh", 1.051, 3.98, 19.867], ["Rh", 3.712, 3.983, 19.89], ["Rh", 2.336, 6.26, 19.89], ["Rh", -0.313, 6.256, 19.866], ["Rh", 1.039, 2.448, 22.106], ["Rh", 3.697, 2.448, 22.108], ["Rh", 2.358, 4.736, 22.103], ["Rh", -0.298, 4.735, 22.096], ["Rh", 5.051, 0.155, 22.106], ["Rh", 2.393, 0.152, 22.101]]}, "run_times": ["r²SCAN relaxation of a bulk crystal, in our DFT code, 2 runs (1 atoms): 4 to 5 s each on 8 vCPUs (AMD EPYC).", "r²SCAN relaxation of the bulk crystals on their common plane lattice, in our DFT code (1 atoms): 37 s on 16 vCPUs (AMD EPYC).", "search for the stack's forms with the learned potentials PET-MAD-XS and PET-MAD, 4 runs (55 atoms): 182 to 313 s each on 16 vCPUs (AMD EPYC, Intel Xeon).", "r²SCAN relaxation of the stack, in our DFT code, 6 runs (54 to 55 atoms): 15 to 26 s each on one H200.", "r²SCAN single point of a strained bulk crystal, in our DFT code (1 atoms): 43 s on 16 vCPUs (AMD EPYC).", "r²SCAN single point, in our DFT code (55 atoms): 47 s on one H200.", "r²SCAN relaxation of one of the parted halves, in our DFT code, 2 runs (25 to 30 atoms): 23 to 38 s each on 16 vCPUs (AMD EPYC).", "r²SCAN single point, in our DFT code, 2 runs (25 to 30 atoms): 174 to 418 s each on 16 vCPUs (AMD EPYC).", "PBEsol relaxation of a bulk crystal, in our DFT code, 2 runs (1 atoms): 4 to 9 s each on 8 vCPUs (AMD EPYC).", "PBEsol single point, in our DFT code (25 atoms): 83 s on 16 vCPUs (AMD EPYC).", "RPBE relaxation of a bulk crystal, in our DFT code, 2 runs (1 atoms): 5 to 6 s each on 8 vCPUs (AMD EPYC).", "RPBE single point, in our DFT code (25 atoms): 87 s on 16 vCPUs (AMD EPYC).", "PBEsol single point, in our DFT code, 2 runs (30 to 55 atoms): 12 to 17 s each on one H200.", "RPBE single point, in our DFT code, 2 runs (30 to 55 atoms): 12 to 14 s each on one H200.", "r²SCAN transmission in our DFT code (110 atoms): 48 s on one H200.", "PBEsol transmission in our DFT code (110 atoms): 53 s on one H200.", "LAK transmission in our DFT code (110 atoms): 57 s on one H200.", "PBEsol+SOC transmission in our DFT code (110 atoms): 215 s on one H200."]}